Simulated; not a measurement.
{"film": "amorphous In–Ga–Zn oxide (In:Ga:Zn = 1:1:2)", "defect": "one added H", "method": "Plane-wave PAW DFT in VASP 6.6.1, with the potentials In_d, Ga_d_GW, Zn, O and H, at 450 eV, in a periodic amorphous cell of about 72 metal atoms, made self-consistent at the one k-point (¼, ¼, ¼). Each run begins with a rough one in PBEsol, which in a charged cell gives a BRMIX warning, as it starts from neutral atoms. Every run is a single point at a structure that r²SCAN relaxed in our DFT code, in a cell that a learned potential had quenched. A defect's structure is a minimum from a search about one site. It needn't be the lowest there, nor its charge the stable one. The cell has one defect for about 100 O, and a uniform background cancels any charge. Its O are matched to the perfect film's by the least movement, which also names any vacant site, and a distance from the defect is from the nearest of that site and its H. r²SCAN and LAK are meta-GGAs, and HSE06 is a screened hybrid. A quadrupole coupling, as NMR sees it, is C_Q = eQV_zz/h, where V_zz is the largest principal value in size of the electric field gradient at the nucleus, with the atoms at rest and no spin. η is that tensor's asymmetry, from 0 to 1, and near 1 the sign of C_Q means little. Q is 2.85783 for ²H, −25.58 for ¹⁷O, 772 for ¹¹⁵In, 107 for ⁷¹Ga and 122 for ⁶⁷Zn, in mb (Pyykkö, Mol. Phys. 116, 1328, 2018), the last good to 8%. The cores are frozen, so their polarisation is left out. The atoms described are any H, any hydroxyl's O, the nearest metal to any H on metal and, where electrons are trapped, the nearby metal or pair of metals whose spheres gain most s electrons in r²SCAN. Beside an H, those must also match the metals that hold the electrons in our DFT code. If that leaves no O or no metal, the most changed one is added, which is that within 4 Å whose 1s level the defect moves most, up or down. In, Ga and Zn count as bonded to O within 2.65, 2.35 and 2.5 Å, and to H within 2.45, 2.2 and 2.25, and H to O within 1.3.", "film's_making": "The film is modelled by 8 cubic, periodic and stoichiometric cells of 162 atoms, with no surface and no hydrogen of their own. A learned potential cooled each from a melt, at 30 K/ps from 1,900 to 700 K, at no pressure. Most compositions were cooled more slowly, but those like this one then tend to crystallise. r²SCAN relaxed the cells to zero pressure, though a cube keeps a shear stress of about 1 GPa, and aged them: it put a vacancy (neutral, and +2) or a proton at each O, or a hydride beside each metal atom, relaxed, undid that and relaxed again, and kept any form that was over 0.04 eV lower with no O–O or metal–metal bond. A wider search can still find lower ones. A sputtered or ALD film isn't made so, and its structure may differ.", "known_errors": "Against PySCF's r²SCAN with all electrons in 11 small molecules, the gradients at In, Ga and Zn were on average 10 to 12% too small with the usual potentials, and 2 to 4% with semicore ones, which free the next s and p shells. With either they were about 4% too small at O, and 3% too large at H. In four cells of amorphous InGaZnO₄, semicore potentials raised In's by 10%, Ga's by 9% and Zn's by 4%. No value here is corrected for that. In five defects' cells with the usual potentials, a cutoff of 600 eV or four k-points moved an element's in r²SCAN by under 1% on average. No larger cell was tried, and no second code has repeated a film.", "lab_check": "Against seven measured couplings of Zn, Ga and O in crystalline oxides and hydroxides, r²SCAN's median miss was 20%, which misses our bar of 15%, LAK's 20% and HSE06's 18%. r²SCAN's were 20 to 26% too small at three Ga, 43% at the one Zn, and up to 17% too large at three O. With semicore potentials, which we tried afterwards, its median miss was 18%. We found none at In or H, or in a film.", "series": "Quadrupole couplings: added H atoms in amorphous In–Ga–Zn oxide (In:Ga:Zn = 1:1:2)", "cell": {"name": "cell 1, site 112", "atoms_with_no_defect": "In18 Ga18 Zn36 O90", "side_Å": 12.81, "film's_density_g/cm³": 5.67}, "charge": "−1", "hydrogen_is": "H on metal", "atoms_within_4_Å_of_the_defect_or_described_below,_by_their_numbers_in_this_cell,_xyz_in_Å": "H 162: 0.00 0.00 0.00; Ga 20: 0.50 0.47 1.40; Zn 66: 0.16 0.13 -2.05; O 124: -0.94 -1.57 -1.38; Ga 24: -2.41 -0.69 -0.65; O 72: 2.02 0.47 -1.69; O 141: -0.33 2.16 1.60; Zn 47: -1.55 2.23 -0.14; O 100: -1.07 1.64 -1.91; O 161: 2.34 0.69 1.27; O 151: -2.62 0.72 0.46; O 112: 0.30 -0.78 2.71; Ga 28: 2.67 1.56 -0.31; O 136: 1.73 3.09 -0.02; O 135: -2.95 -2.14 0.39; O 154: -0.73 -3.33 1.47; O 144: 2.18 -2.56 -1.61; Ga 34: 3.11 -1.02 -1.80; In 8: -1.40 -3.59 -0.48; Zn 36: 3.41 -0.82 1.68; O 139: -0.19 -0.53 -3.87; O 126: -3.20 -0.31 -2.31", "about_this_form": ["This form came from a search for H on metal, which usually isn't the lowest at this charge: in r²SCAN a hydroxyl beside a metal–metal bond is often lower."], "nuclei": [{"nucleus": "²H of atom 162", "is": "an H on metal", "neighbours_(and_how_many_O_each_metal_has)": "Ga at 1.56 Å (3 O), Zn at 2.06 Å (4 O); nearest O at 2.29 and 2.68 Å", "C_Q_MHz": {"r²SCAN": 0.085, "LAK": 0.089, "HSE06": 0.086}, "η": {"r²SCAN": 0.08, "LAK": 0.08, "HSE06": 0.08}}, {"nucleus": "¹⁷O of atom 135", "is": "the most changed O within 4 Å", "neighbours_(and_how_many_O_each_metal_has)": "Ga at 1.87 Å (4 O), In at 2.09 Å (6 O), Zn at 2.12 Å (4 O), In at 2.29 Å (6 O)", "from_the_defect_Å": 3.66, "in_the_perfect_film": "Ga at 1.82 Å (4 O), In at 2.04 Å (6 O), In at 2.15 Å (6 O)", "moved_from_there_Å": 0.38, "in_the_perfect_film_in_r²SCAN": {"C_Q_MHz": 5.08, "η": 0.06}, "C_Q_MHz": {"r²SCAN": 2.43, "LAK": 2.18, "HSE06": 2.63}, "η": {"r²SCAN": 0.79, "LAK": 0.86, "HSE06": 0.74}}, {"nucleus": "⁷¹Ga of atom 20", "is": "the nearest metal to an H on metal", "neighbours": "O at 1.82, 1.85 and 1.89 Å; H at 1.56 Å; nearest metal Ga at 2.97 Å", "from_the_defect_Å": 1.56, "in_the_perfect_film": "O at 1.82, 1.85, 1.88 and 1.91 Å; nearest metal In at 3.04 Å", "moved_from_there_Å": 0.98, "in_the_perfect_film_in_r²SCAN": {"C_Q_MHz": 22.1, "η": 0.5}, "C_Q_MHz": {"r²SCAN": -16.1, "LAK": -16.0, "HSE06": -16.5}, "η": {"r²SCAN": 0.38, "LAK": 0.38, "HSE06": 0.38}}], "other_atoms_within_4_Å": {"columns": "the atom (and its neighbours), its distance from the defect in Å, C_Q in MHz in the perfect film in r²SCAN, the same here in r²SCAN, LAK and HSE06, and η here in r²SCAN", "rows": ["Zn 66 (4 O and 1 H, was 4 O) 2.06 13.9 16.2 16.5 16.8 0.67", "O 124 (InGaZn2) 2.29 -2.43 1.82 1.66 1.93 0.83", "Ga 24 (4 O) 2.59 19.8 25.6 25.5 26.2 0.73", "O 72 (Ga2Zn) 2.68 5.16 5.00 4.68 5.14 0.23", "O 141 (InGa2Zn) 2.70 -2.55 2.12 1.97 2.28 0.64", "Zn 47 (4 O) 2.72 18.0 23.6 24.0 24.0 0.28", "O 100 (InZn2) 2.73 -4.92 5.18 4.88 5.34 0.77", "O 161 (Ga2Zn) 2.75 5.98 5.11 4.81 5.27 0.11", "O 151 (GaZn2) 2.76 4.63 4.42 4.00 4.65 0.40", "O 112 (In2Ga) 2.83 4.10 5.27 4.81 5.59 0.16", "Ga 28 (4 O) 3.11 11.4 -13.5 -13.5 -14.0 0.97", "O 136 (Ga2Zn) 3.54 4.83 4.68 4.33 4.91 0.88", "O 154 (In2Zn) 3.71 5.37 5.03 4.61 5.26 0.34", "O 144 (Ga2Zn) 3.73 5.45 5.43 5.09 5.60 0.67", "Ga 34 (4 O) 3.74 14.0 14.0 14.0 14.6 0.71", "In 8 (6 O) 3.88 211 263 261 275 0.84", "Zn 36 (4 O) 3.89 23.2 24.6 25.0 25.0 0.45", "O 139 (InZn3) 3.91 1.86 2.25 1.99 2.41 0.65", "O 126 (InGaZn2, was InGaZn) 3.96 -2.54 -3.01 -2.89 -3.15 0.77"]}, "run_times": ["r²SCAN ground state, with core levels and field gradients, in VASP, 2 runs (162 to 163 atoms): 581 to 902 s each on 16 vCPUs (AMD EPYC).", "LAK ground state, with core levels and field gradients, in VASP (163 atoms): 843 s on 16 vCPUs (AMD EPYC).", "HSE06 ground state, with core levels and field gradients, in VASP (163 atoms): 3,227 s on 16 vCPUs (AMD EPYC)."]}